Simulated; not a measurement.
{"formula": "Co2V2O7", "space_group": "C2/m", "property": "relaxed structure and formation energy", "method": {"name": "r²SCAN+U (U = 2.3 eV on Co and 1 eV on V)", "program": "dft", "known_error": "On oxides and halides with a U in our tests, it missed measured formation enthalpies by 0.03 eV per atom and volumes by 1% on average. Its competing phases and elements may have used any of our builds. Put on one zero, their energies agreed within 0.13 meV per atom in nine of ten, but about one magnetic run in fifty ended in another state."}, "notes": ["A learned potential took the relaxation's first steps, and DFT finished it. No distortion of lower symmetry was looked for, except any that an order of spins or orbitals brings, so the crystal may be unstable against one.", "The hull is built from a list of measured and predicted phases of these elements, in the same method. Most of those were relaxed by a learned potential and then loosely by DFT, which in a few left the potential's cell as it was.", "The energies of the metals with a U, and of O₂, F₂ and Cl₂, each have a shift that is fitted to measured formation enthalpies.", "A label such as O1 counts that element's sites, in the structure's order.", "The formation energy is relative to Co's fitted energy, V's fitted energy and O₂'s fitted energy.", "Its gap is called direct or indirect in the zone of the magnetic cell, which is twice as large as the crystal's primitive cell and folds its bands.", "In our tests on oxides, the gap in r²SCAN with a U missed measured ones by 0.5 eV on average, and was about as often too wide as too narrow.", "r²SCAN+U can choose the wrong magnetic order, or give one to a crystal that really has none."], "caution": "Some of these results are doubtful; see the notes after them.", "structure": {"cell": {"a": 6.384, "b": 8.53, "c": 4.963, "beta": 102.07}, "sites": [["Co", "4g", 0, 0.3134, 0], ["V", "4i", 0.2464, 0, 0.401], ["O", "2c", 0, 0, 0.5], ["O", "4i", 0.4194, 0, 0.7252], ["O", "8j", 0.2336, 0.1684, 0.2136]], "relaxed_in": "r²SCAN+U (U = 2.3 eV on Co and 1 eV on V)", "before_relaxation": {"source": "a calculated one from the Open Quantum Materials Database", "space_group": "C2/m", "cell": {"a": 6.25, "b": 8.547, "c": 4.984, "beta": 100.75}, "sites": [["Co", "4g", 0, 0.313, 0], ["V", "4i", 0.2546, 0, 0.3957], ["O", "2c", 0, 0, 0.5], ["O", "4i", 0.4256, 0, 0.7283], ["O", "8j", 0.2312, 0.1726, 0.2109]]}}, "values": {"formation_energy_eV_per_atom": -1.979, "energy_above_hull_meV_per_atom": 31, "band_gap_eV": 1.83, "gap_is_direct": true, "least_direct_gap_eV": 1.83, "density_g_per_cm3": 4.17, "volume_Å3_per_atom": 12.01, "magnetic_order": "antiferromagnetic", "kind_of_order_is_decided_in_this_method": true, "net_moment_μB_per_formula_unit": 0.0, "dimensions_of_bonding": 3, "is_polar": false, "nearest_neighbours_Å": {"V–O": 1.7, "Co–O": 2.05}, "neighbours": {"Co": "6 O (2 at 2.05, 2 at 2.09 and 2 at 2.19 Å)", "V": "5 O (4 at 1.70 to 1.75 and 1 at 2.35 Å)", "O1": "2 V at 1.74 Å (180° apart)", "O2": "2 V at 1.75 and 2.35 Å and 2 Co at 2.09 Å", "O3": "1 V at 1.70 Å and 2 Co at 2.05 and 2.19 Å"}, "shortest_distances_of_other_pairs_Å": {"V–V": 3.18, "Co–Co": 3.18, "Co–V": 3.23}, "lowest_mixture_of_other_formulas": [{"formula": "Co3V2O8", "space_group": "Cmce", "share_of_atoms": 0.591, "formation_energy_eV_per_atom": -1.917, "structure_is_from": "the Materials Project"}, {"formula": "CoV2O6", "space_group": "C2/m", "share_of_atoms": 0.409, "formation_energy_eV_per_atom": -2.125, "structure_is_from": "the Materials Project"}], "energy_above_that_mixture_meV_per_atom": 24}, "measured": ["Measured on V2Co2O7 (P21/c): volume 11.71 Å³/atom (diffraction)."], "notes_on_the_results": {"notes": ["Through its 6 O, Co shares edges with 3 Co and 2 V, and corners with 4 V. Through its 5 O, V shares edges with 2 Co and 1 V, and corners with 4 Co and 1 V (V–O–V 180°).", "The crystal lies 31 meV per atom above another structure of this formula, a measured one (COD 9007600) in space group P2_1/c. That structure has a formation energy of −2.010 eV per atom and 11.7 Å³ per atom, and is listed with 44 atoms in its primitive cell. On its own mesh of k-points, that structure's gap is 2.6 eV in r²SCAN+U (a full calculation may find another magnetic order, and a gap that differs by about 1 eV).", "The CoV₂O₆ in the mixture lies 2 meV per atom below a measured form, which is in space group P-1 (COD 2002873).", "The relaxed crystal is itself among the listed phases, one built by analogy with a form of Mn₂V₂O₇.", "Occupations of the d shells' natural orbitals, out of 1 for each spin, with U = 2.3 eV on Co and 1 eV on V: Co, majority 1.00, 0.99 × 3, 0.98 and minority 0.99, 0.98, 0.11, 0.10, 0.05; V, majority 0.36 × 2, 0.33, 0.29, 0.28 and minority 0.36 × 2, 0.33, 0.27, 0.26.", "The electrons with a U may settle in several states, and this is the lowest that a search found in this cell."]}, "run_times": {"relaxation_and_ground_state": ["The learned potential PET-OMat, first guess at the structure, which DFT may not use (11 atoms): 10 s on 4 vCPUs (AMD EPYC).", "r²SCAN+U single point, 19 runs: from 8 s (11 atoms, 48 k-points, light settings) to 24 s (22 atoms, 24 k-points, spin-polarised, light settings) on 4 vCPUs (AMD EPYC), summing to 5.7 min.", "r²SCAN+U single point, 4 runs (spin-polarised): from 11 s (22 atoms, 32 k-points, light settings) to 22 s (22 atoms, 144 k-points) on 16 vCPUs (AMD EPYC), summing to 60 s.", "r²SCAN+U search for the lowest filling of the orbitals, 2 runs (spin-polarised, light settings): 22 s (22 atoms, 12 k-points) and 2.9 min (11 atoms, 3×3×3 k-mesh) on 4 vCPUs (AMD EPYC).", "r²SCAN+U relaxation (11 atoms, 80 k-points, spin-polarised, 8 steps): 16 s on 16 vCPUs (AMD EPYC).", "r²SCAN+U single point with band energies, 3 runs (22 atoms, 144 k-points, spin-polarised): from 16 s (bands at 21 k-points) to 34 s (bands at 89 k-points) on 16 vCPUs, summing to 70 s.", "Together these used 76 vCPU-minutes."]}}